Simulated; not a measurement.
{"formula": "Cs2NaFeCl6", "space_group": "Fm-3m", "property": "the optical frequencies, with the atoms that move in each", "method": {"name": "lattice dynamics at Γ, starting from the crystal as relaxed in HSEsol", "program": "our DFT code", "as_run": ["Our DFT code calculated the vibrations at Γ by perturbation theory in HSEsol, for the relaxed crystal, in its magnetic order and averaged over that order's domains. The force constants come from a coarser k-mesh than usual, on which soft polar vibrations come out too soft."], "in_general": "The harmonic frequencies at the zone centre of the primitive cell are calculated in the ground state's own method and magnetic order, for a metal or an insulator. They leave out the longitudinal shift, anharmonicity and the rest of the zone, so they can't show that a crystal is stable. Against 15 or more crystals' measurements, r²SCAN's and HSE06's highest frequency was typically 2 or 3% off, more if soft. Our DFT code gives the force constants, or VASP the forces on displaced atoms, from which our own scripts take them. The scripts impose the crystal's symmetry and the acoustic sum rule, and find the modes."}, "notes": ["Our DFT code calculated the vibrations at Γ by perturbation theory in HSEsol, for the relaxed crystal, in its magnetic order and averaged over that order's domains. The force constants come from a coarser k-mesh than usual, on which soft polar vibrations come out too soft."], "caution": "Some of these results are doubtful; see the notes after them.", "values": {"lowest_optical_vibration_at_Γ_in_cm⁻¹": null, "highest_vibration_at_Γ_without_the_longitudinal_shift_in_cm⁻¹": null}, "structure": {"cell": {"a": 10.254}, "sites": [["Cs", "8c", 0.25, 0.25, 0.25], ["Na", "4a", 0, 0, 0], ["Fe", "4b", 0.5, 0.5, 0.5], ["Cl", "24e", 0.2685, 0, 0]], "relaxed_in": "HSEsol", "starting_structure": "a measured one from the Crystallography Open Database"}, "notes_on_the_results": {"notes": ["This tool's values are printed only as calculated, and are too unsure to count as results. It has a soft vibration that may be polar, which may need a finer k-mesh than is used for a cell of this size.", "Optical vibrations at Γ in cm⁻¹, each with the element that has the largest share of its kinetic energy: 51 (×3, 99% Cs), 51 (×3, 100% Cl), 65 (×3, 52% Cs), 106 (×3, 100% Cl), 129 (×3, 54% Na), 157 (×3, 99% Cl), 184 (×2, 100% Cl), 192 (×3, 37% Na), 262 (×3, 57% Cl), 299 (100% Cl). In a polar crystal these are the transverse frequencies.", "Each element's frequency in cm⁻¹, if one of its atoms moved in every primitive cell, all in step, with the other atoms held, as a root mean square over sites and directions: Cs 50, Na 152, Fe 203 and Cl 159. The root mean square of all the frequencies at Γ, with the three acoustic ones as zero, is 148 cm⁻¹."]}, "run_times": {"this_calculation": ["Our DFT code, HSEsol DFPT Γ-point phonons with their ground state (20 atoms, 8 k-points, spin-polarised): 24 min on 32 vCPUs (AMD EPYC)."]}}